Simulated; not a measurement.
{"formula": "LuNbO4", "space_group": "P2/c", "property": "point defect", "of": {"defect": "Lu vacancy"}, "method": {"name": "HSE06 supercell at one k-point, with the atoms held where r²SCAN left them after a search in PBEsol, and corrected for its size", "program": "VASP 6.6.1, with our DFT code for the band gap and the permittivities, and pydefect 0.10.1 for the correction"}, "notes": ["Charges from +3 to −3 were calculated, in a supercell of 96 atoms whose images lie 10.7 Å apart. There, at one mean-value k-point, away from Γ, VASP relaxed 47 defect structures with PBEsol, and then, with r²SCAN, the best at each charge that the defect held. A relaxation stops, often at its first step in the second functional, once it is predicted to gain under 4 meV more in the first or 8 meV in the second, and that gain is counted. One that runs out of steps may have up to 50 meV left. The size correction (after Kumagai and Oba) uses a static permittivity of 15 to 23 by axis.", "At a charge of −1 or above, the vacancy's holes can bond the anions around it in many ways. So further starting structures brought those anions together, or moved one towards the empty site. The most promising new structures, if any, were also relaxed in r²SCAN, and count where it finds them clearly lower. A still lower one isn't ruled out.", "Only the nearest neighbours are listed, so longer bonds may be left out.", "In such a compound of Nb, HSE06's gap may be too wide as well as too narrow, and the levels' depths err with it.", "The remaining notes are on the crystal's structure and ground state.", "In a wide-gap oxide of Ti, V, Nb, Ta, Mo or W, the gap in r²SCAN is typically 0 to 15% below the measured edge of absorption, by our tests."], "caution": "Some of these results are doubtful; see the notes after them.", "structure": {"cell": {"a": 5.051, "b": 5.358, "c": 5.246, "beta": 95.29}, "sites": [["Lu", "2e", 0, 0.2409, 0.25], ["Nb", "2f", 0.5, 0.7088, 0.25], ["O", "4g", 0.2503, 0.0744, 0.5891], ["O", "4g", 0.2605, 0.4403, 0.9799]], "relaxed_in": "r²SCAN", "starting_structure": "a calculated one from the Materials Project"}, "values": {"host_band_gap_eV": 4.97, "stable_charges": [2, 1, 0, -1, -3], "transition_levels": [{"charges": "+2/+1", "above_valence_band_eV": 0.87, "below_conduction_band_eV": 4.1}, {"charges": "+1/0", "above_valence_band_eV": 1.14, "below_conduction_band_eV": 3.83}, {"charges": "0/-1", "above_valence_band_eV": 1.47, "below_conduction_band_eV": 3.5}, {"charges": "-1/-3", "above_valence_band_eV": 1.49, "below_conduction_band_eV": 3.48}]}, "ground_state": {"method": "r²SCAN", "program": "our DFT code", "energy_above_hull_meV_per_atom": 0, "magnetic_order": "none"}, "notes_on_the_results": {"notes": ["VASP then ran HSE06 on seven of the defect's structures and on the perfect cell, with the atoms held. Those are the states that were stable in r²SCAN or might become so, and the hybrid hasn't tested any other charge. The valence-band top is the perfect cell's highest level, moved by r²SCAN's step from its k-point to the true top, and the gap of 5.0 eV is HSE06's by our DFT code.", "A hybrid can put a charge's structures and spins in another order than r²SCAN does, and tends to favour bonds between anions. So any other one that r²SCAN had relaxed was to be repeated too, if by r²SCAN's differences of energy it would come within 0.2 eV of being stable in HSE06, or within 0.8 eV where it has more such bonds than r²SCAN's choice. That added two runs, at a charge of +3 and +1. For the charge of +1, a state with one more such bond and no unpaired electron lies 0.03 eV below the first one that HSE06 ran, and takes its place. r²SCAN had put it 0.09 eV above its own choice.", "As the Fermi level rises through the gap, the defect's charge goes from +2 to +1, then 0, then −1, then −3. (+2/+1) lies 0.87 eV above the valence-band top and 4.10 eV below the conduction-band bottom. (+1/0) lies 1.14 eV above the valence-band top and 3.83 eV below the conduction-band bottom. (0/−1) lies 1.47 eV above the valence-band top and 3.50 eV below the conduction-band bottom. (−1/−3) lies 1.49 eV above the valence-band top and 3.48 eV below the conduction-band bottom. It takes more than one electron at once (negative U), and there the charge −2 lies 0.44 eV higher.", "Counting from the valence-band top, the study from r²SCAN's energies, in the same gap, has (+2/+1) at 0.87 eV; (+1/0) at 1.13 eV; (0/−3) at 1.39 eV.", "At a charge of −3, its 8 nearest O (at first 2.27 to 2.41 Å away) move about 0.15 Å outwards. At a charge of −1, one O atom nearby moves 1.3 Å, and then has 1 O at 1.46 Å. At a charge of 0, with one unpaired electron and 91% of the atoms' spin on two O, one O atom nearby moves 1.4 Å, and then has 1 O at 1.34 Å. At a charge of +1, one O atom nearby moves 1.8 Å towards the site, and then has 2 O at 1.46 Å. At a charge of +2, with one unpaired electron and 80% of the atoms' spin on two O, one O atom nearby moves 2.0 Å, into the empty site, and then has 2 O at 1.36 to 1.40 Å.", "At a charge of +2, HSE06 leaves a force of 2.5 eV/Å, net of any in the perfect cell, on an atom, so that state might gain up to some tenths of an eV by relaxing.", "Another form of this crystal is 5 meV per atom lower, so this one may be unstable to a distortion that this supercell can't hold."], "on_the_method": {"known_error": "This sort of defect wasn't checked systematically, but donors' levels deeper than 0.1 eV were 0.3 eV from measured ones on average, and anion vacancies' 0.5 eV."}}, "run_times": {"this_property": ["Our DFT code, r²SCAN single point (12 atoms, 72 k-points): 8 s on 4 vCPUs (Intel Xeon).", "Our DFT code, HSE06 single point with band energies (12 atoms, 40 k-points, bands at 3 k-points): 52 s on 16 vCPUs (AMD EPYC).", "Our DFT code, r²SCAN single point with band energies (12 atoms, 160 k-points, bands at 4 k-points): 13 s on 4 vCPUs (Intel Xeon).", "Our DFT code, r²SCAN DFPT Γ-point phonons, permittivity and Born charges with their ground state (12 atoms, 72 k-points, further k-points of its own for the field's response): 25 s on 16 vCPUs (AMD EPYC).", "pydefect, finite-size charge corrections, 67 runs: 2 to 5 s each on 4 vCPUs, summing to 3.4 min.", "Its runs, timed or not, include those on the perfect crystal, and the semilocal search for the defect's structures."]}}